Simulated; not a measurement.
{"series": "Permittivity and gap: rutile TiO₂ with 2 Al for Ti and 1 O vacancy in 16 formula units, in the lowest arrangement found, as a (hkl) film clamped to the lattice of RuO₂", "what_changes": "the film's plane", "about": "These values are gathered from the members' own records, and the series may have further members that aren't given here. A pair of members is compared in the methods that have both. The methods disagree on it if two put it in opposite orders, each by more than any stated margin, and it's otherwise too close to tell if one is within that margin. Signs are counted likewise. A percentage is null where the mean size is within the margin. Agreement between methods doesn't show that they're right.", "quantities": [{"quantity": "1000 over the static permittivity normal to the film", "methods_and_checks": ["DFT in VASP at 0 K, in small ordered cells, from structures that the learned potential PET-MAD proposed. Each functional has its own relaxations. A ferroelectric cell's permittivity is that of one frozen domain. So a dopant or strain that makes it more polar can lower it here, and yet raise it at room temperature, by bringing the Curie point nearer. No such permittivity has a check against measurements. Of the checks against measurements that bear on such cells, r²SCAN+rVV10 passed 1 and missed 4, as the members' records say. It missed the check of changes with doping and alloying. A doped cell is one arrangement in one shape of cell, either of which can decide the sign of a change. Undoped rutile TiO₂ is much too soft here. Its permittivity in r²SCAN+rVV10 is about 270 along a and 440 along c, against a measured 90 and 167 at room temperature, and 115 and 251 at 4 K (Samara and Peercy). So it probably turns polar too readily with strain or dopants. In PBEsol even the stress-free crystal distorts, by its vibration at (½, ½, ¼), which the real one doesn't."], "members": [{"note": "By formal charges, its ions' shifts give a polarisation in µC/cm² of 7.4 in r²SCAN+rVV10, 7.3 in PBEsol and 7.4 in the LDA. Its own record lists a doubt.", "r²SCAN+rVV10": 3.1, "PBEsol": 0.4, "LDA": 3.8}, {"note": "By formal charges, its ions' shifts give a polarisation in µC/cm² of 21.2 in r²SCAN+rVV10, 23.7 in PBEsol and 21.1 in the LDA. Its own record lists a doubt.", "r²SCAN+rVV10": 14.6, "PBEsol": 13.5, "LDA": 14.1}, {"note": "By formal charges, its ions' shifts give a polarisation in µC/cm² of 7.7 in r²SCAN+rVV10, 8.1 in PBEsol and 7.8 in the LDA. Its own record lists a doubt.", "r²SCAN+rVV10": 3.1, "PBEsol": 1.6, "LDA": 4.3}, {"note": "By formal charges, its ions' shifts give a polarisation in µC/cm² of 21.1 in r²SCAN+rVV10, 23.2 in PBEsol and 20.8 in the LDA. Its own record lists a doubt.", "r²SCAN+rVV10": 15.7, "PBEsol": 15.9, "LDA": 16.3}]}, {"quantity": "1000 over the mean static permittivity", "methods_and_checks": ["DFT in VASP at 0 K, in small ordered cells, from structures that the learned potential PET-MAD proposed. Each functional has its own relaxations. A ferroelectric cell's permittivity is that of one frozen domain. So a dopant or strain that makes it more polar can lower it here, and yet raise it at room temperature, by bringing the Curie point nearer. No such permittivity has a check against measurements. Of the checks against measurements that bear on such cells, r²SCAN+rVV10 passed 1 and missed 4, as the members' records say. It missed the check of changes with doping and alloying. A doped cell is one arrangement in one shape of cell, either of which can decide the sign of a change. Undoped rutile TiO₂ is much too soft here. Its permittivity in r²SCAN+rVV10 is about 270 along a and 440 along c, against a measured 90 and 167 at room temperature, and 115 and 251 at 4 K (Samara and Peercy). So it probably turns polar too readily with strain or dopants. In PBEsol even the stress-free crystal distorts, by its vibration at (½, ½, ¼), which the real one doesn't."], "members": [{"note": "By formal charges, its ions' shifts give a polarisation in µC/cm² of 7.4 in r²SCAN+rVV10, 7.3 in PBEsol and 7.4 in the LDA. Its own record lists a doubt.", "r²SCAN+rVV10": 6.6, "PBEsol": 1.0, "LDA": 7.6}, {"note": "By formal charges, its ions' shifts give a polarisation in µC/cm² of 21.2 in r²SCAN+rVV10, 23.7 in PBEsol and 21.1 in the LDA. Its own record lists a doubt.", "r²SCAN+rVV10": 13.4, "PBEsol": 12.1, "LDA": 12.9}, {"note": "By formal charges, its ions' shifts give a polarisation in µC/cm² of 7.7 in r²SCAN+rVV10, 8.1 in PBEsol and 7.8 in the LDA. Its own record lists a doubt.", "r²SCAN+rVV10": 5.4, "PBEsol": 3.1, "LDA": 7.2}, {"note": "By formal charges, its ions' shifts give a polarisation in µC/cm² of 21.1 in r²SCAN+rVV10, 23.2 in PBEsol and 20.8 in the LDA. Its own record lists a doubt.", "r²SCAN+rVV10": 14.5, "PBEsol": 14.1, "LDA": 14.1}]}, {"quantity": "the permittivity between fields of ±1 MV/cm normal to the film", "methods_and_checks": ["DFT in VASP at 0 K, in small ordered cells, from structures that the learned potential PET-MAD proposed. Each functional has its own relaxations. Of the checks against measurements that bear on such cells, r²SCAN+rVV10 passed none and missed 1, as the members' records say. A doped cell is one arrangement in one shape of cell, either of which can decide the sign of a change."], "members": [{"note": "Its own record lists a doubt.", "r²SCAN+rVV10": 190.0, "PBEsol": 246.0, "LDA": 181.0}, {"note": "Its own record lists a doubt.", "r²SCAN+rVV10": 67.9, "PBEsol": 71.6, "LDA": 69.3}, {"note": "The field switches it in PBEsol. Its own record lists a doubt.", "r²SCAN+rVV10": 174.0, "PBEsol": 223.0, "LDA": 162.0}, {"note": "Its own record lists a doubt.", "r²SCAN+rVV10": 63.9, "PBEsol": 63.0, "LDA": 61.5}]}, {"quantity": "the gap, in eV", "methods_and_checks": ["DFT in VASP at 0 K, in small ordered cells, from structures that the learned potential PET-MAD proposed. Each functional has its own relaxations, but for the hybrids and any G₀W₀, which are on the r²SCAN+rVV10 structures. Of the checks against measurements that bear on such cells, HSE06 passed 1 and missed none, as the members' records say. A doped cell is one arrangement in one shape of cell, either of which can decide the sign of a change."], "members": [{"note": "Its own record lists a doubt.", "r²SCAN+rVV10": 2.36, "PBEsol": 1.96, "LDA": 1.94, "HSE06": 3.56, "dielectric-dependent hybrid": 3.33}, {"note": "Its own record lists a doubt.", "r²SCAN+rVV10": 2.44, "PBEsol": 2.09, "LDA": 2.02, "HSE06": 3.63, "dielectric-dependent hybrid": 3.44}, {"note": "Its own record lists a doubt.", "r²SCAN+rVV10": 2.35, "PBEsol": 2.0, "LDA": 1.98, "HSE06": 3.55, "dielectric-dependent hybrid": 3.34}, {"note": "Its own record lists a doubt.", "r²SCAN+rVV10": 2.47, "PBEsol": 2.11, "LDA": 2.04, "HSE06": 3.66, "dielectric-dependent hybrid": 3.47}]}]}